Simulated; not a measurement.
{"formula": "ZnMnCr4S8", "space_group": "F-43m", "property": "refractive index and optical absorption", "method": {"name": "r²SCAN by independent particles, moved to HSE06's gap, without excitons, local fields, phonons or spin–orbit coupling", "program": "dft", "known_error": "We have no test on magnets, and in our tests on 54 other crystals with direct gaps over 1.2 eV, it missed the refractive index measured below the gap by 3% on average."}, "notes": ["In a magnet one shift for all transitions is crude, and those within an ion's own shell, which colour many such crystals, are missing.", "HSE06 can open a false gap in a magnetic chalcogenide, pnictide or intermetallic compound of V, Cr, Fe, Co or Ni that is really a metal, or make a real gap far too wide: in one of our tests three times the measured one.", "The onsets share the error of HSE06's gap. In our tests on 44 magnetic insulators of 3d metals, HSE06 missed the measured gap, mostly an edge of absorption, by 0.7 eV on average, and was usually too wide.", "The remaining notes are on the crystal's structure and ground state.", "r²SCAN can choose the wrong magnetic order, or give one to a crystal that really has none."], "caution": "Some of these results are doubtful; see the notes after them.", "values": {"refractive_index_at_long_wavelengths": 2.78, "electronic_permittivity": 7.7, "refractive_index_at_589_nm": 3.09, "abbe_number": null, "onset_of_direct_absorption_at_1_per_μm_eV": 2.4, "onset_above_band_gap_eV": 0.55, "onset_of_direct_absorption_at_10_per_μm_eV": 2.75, "direct_absorption_at_589_nm_per_μm": 0.58, "efficiency_of_an_ideal_solar_cell_0.5_μm_thick_by_direct_absorption_percent": 16.6}, "structure": {"cell": {"a": 10.045}, "sites": [["Zn", "4a", 0, 0, 0], ["Mn", "4c", 0.25, 0.25, 0.25], ["Cr", "16e", 0.6246, 0.6246, 0.6246], ["S", "16e", 0.3861, 0.3861, 0.3861], ["S", "16e", 0.8651, 0.8651, 0.8651]], "relaxed_in": "r²SCAN", "starting_structure": "a calculated one from the Materials Project"}, "ground_state": {"method": "r²SCAN", "program": "dft", "energy_above_hull_meV_per_atom": 1, "magnetic_order": "ferrimagnetic"}, "notes_on_the_results": {"notes": ["Every transition is moved up by 0.86 eV, which makes the least direct gap 1.85 eV, as in HSE06. That is also its band gap.", "The transition across r²SCAN's least direct gap, at Γ, is weak: its Kane energy 2|p|²/m is 0.79 eV, as a mean over polarisations. That is summed over the 3 transitions within about 0.03 eV of the lowest. The first transition at that point whose mean Kane energy is 1 eV or more lies 1.36 eV higher.", "Direct absorption that is under 1 per μm, but can still matter in a thick piece, begins at the least direct gap of 1.85 eV.", "Up to 9 eV, the mean ε₂, smoothed, has peaks of 8.9 at 3.8 eV, 9.1 at 4.9 eV and 9.2 at 5.9 eV.", "Light of 589 nm lies above the direct gap, so the index there is the real part of a complex one, which we haven't tested and which can change fast with the wavelength. The index rises by 0.3993 from 656 to 486 nm, for an Abbe number of 5.2, which doesn't count, since the crystal absorbs at or near those wavelengths.", "Sunlight (AM1.5G) offers 18.2 mA/cm² above the band gap of 1.85 eV, of which a film 500 nm thick on a mirror, with no reflection at its front, absorbs 11.7. With only the radiative loss of a perfect absorber with that gap, a film's efficiency would be 16.6%.", "The remaining notes are on the crystal's structure and ground state.", "Without a U, the gap in r²SCAN of a compound with moments on an open d shell can be several times too narrow."]}, "run_times": {"this_property": ["HSE06 single point with band energies (14 atoms, 3×3×3 k-mesh, bands at 2 k-points, spin-polarised): 49 s on 16 vCPUs (AMD EPYC).", "r²SCAN single point with independent-particle optics, 2 runs (14 atoms, 6×6×6 k-mesh, spin-polarised): 66 s (1 k-point for the optics, 45 empty bands) and 7.7 min (76 empty bands) on 4 vCPUs (AMD EPYC).", "Together these used 48 vCPU-minutes."]}}